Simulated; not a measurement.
{"formula": "AgNp2I8", "space_group": "C2/m", "property": "electric field gradients and quadrupole couplings", "method": {"name": "r²SCAN+rVV10", "program": "dft", "known_error": "In our tests on 74 crystals, none a known magnet or with a U, 83 quadrupole couplings lay typically 10% from the measured ones, but small ones can be far off, and in four salts with nearly degenerate d orbitals Fe's Mössbauer splittings were mostly 1.6 to 3 times too large."}, "notes": ["The gradients are for atoms at rest. Vzz is the tensor's principal value of largest size. A coupling is the size of eQVzz/h, for the isotope's tabulated quadrupole moment Q (Stone, IAEA, INDC(NDS)-0833, 2021). A site's number counts its element's sites in the structure's order.", "Spin–orbit coupling is left out, which can move the gradients at and beside Np and I. In our tests it moved some heavy elements' by next to nothing, and Bi's in Bi₂Se₃ by over half.", "The gradients are those of the magnetic state, whose order, uneven filling of the orbitals or slight distortion can give a site a gradient or an asymmetry that the structure's symmetry forbids. Where it makes a site's atoms differ, the largest is given. An NQR line leaves out the hyperfine field of that order, which would split it.", "The remaining notes are on the crystal's structure and ground state.", "A partly filled 5f shell has several states in r²SCAN, and a calculation can end in one that is up to 0.1 eV per atom above the lowest, with another gap and another ranking of the magnetic orders.", "The ground state's moments on neptunium are the spins alone, without the orbital moments that spin–orbit coupling brings. The real moments on neptunium, and their order, may be quite different, or they may vanish.", "Without a U, r²SCAN+rVV10 can turn an insulating oxide or halide with moments into a metal.", "r²SCAN+rVV10 can give a metal moments that are too large, or that the real one lacks, and can choose the wrong order."], "caution": "Some of these results are doubtful; see the notes after them.", "structure": {"cell": {"a": 23.254, "b": 4.256, "c": 8.321, "beta": 85.96}, "sites": [["Ag", "2a", 0, 0, 0], ["Np", "4i", 0.3402, 0, 0.3126], ["I", "4i", 0.1037, 0, 0.4719], ["I", "4i", 0.1387, 0, 0.9741], ["I", "4i", 0.2652, 0, 0.6832], ["I", "4i", 0.4863, 0, 0.2288]], "relaxed_in": "r²SCAN+rVV10", "starting_structure": "a calculated one from the Alexandria database"}, "values": {"sites": {"Ag": {"Vzz_1e21_V_per_m2": 1.47, "asymmetry": 0.17}, "Np": {"Vzz_1e21_V_per_m2": null}, "I1": {"Vzz_1e21_V_per_m2": -14.5, "asymmetry": 0.17, "Vzz_axis": "at 88° to its shortest bond (to Np)", "isotope": "127I", "quadrupole_coupling_size_MHz": 241, "highest_NQR_line_MHz": 71.8}, "I2": {"Vzz_1e21_V_per_m2": -15.3, "asymmetry": 0.29, "Vzz_axis": "at 89° to its shortest bond (to Np)", "isotope": "127I", "quadrupole_coupling_size_MHz": 255, "highest_NQR_line_MHz": 75.4}, "I3": {"Vzz_1e21_V_per_m2": -12.0, "asymmetry": 0.64, "Vzz_axis": "at 75° to its shortest bond (to Np)", "isotope": "127I", "quadrupole_coupling_size_MHz": 200, "highest_NQR_line_MHz": 56.1}, "I4": {"Vzz_1e21_V_per_m2": -24.4, "asymmetry": 0.18, "Vzz_axis": "at 77° to its shortest bond (to Ag)", "isotope": "127I", "quadrupole_coupling_size_MHz": 405, "highest_NQR_line_MHz": 121}}}, "ground_state": {"method": "r²SCAN+rVV10", "program": "dft", "energy_above_hull_meV_per_atom": 0, "magnetic_order": "ferromagnetic", "kind_of_order_is_decided_in_this_method": false}, "notes_on_the_results": {"notes": ["In 10²¹ V/m², Vzz comes out as −11.5 (asymmetry 0.33) at Np. That isn't given as a value, since the f shell may be partly filled, and this calculation can't be relied on for which of its orbitals are filled.", "By Löwdin's projections, I1's p orbital along the axis of Vzz holds 1.80 electrons, and the two across it 1.69 each on average; I2's p orbital along the axis of Vzz holds 1.85 electrons, and the two across it 1.71 each on average; I4's p orbital along the axis of Vzz holds 1.84 electrons, and the two across it 1.71 each on average. These counts move charge from anions to cations, so they compare only between sites with like neighbours, and to about 0.03 electron. In our tests an imbalance of under 0.2 electron followed the gradient poorly.", "At Ag, a coarser mesh of k-points may change the gradient by up to a quarter, or by 0.04 × 10²¹ V/m² where it is small.", "The remaining notes are on the crystal's structure and ground state.", "The crystal's relaxation moved far from the starting structure.", "The magnetic order is undecided, since the lowest states are too close to rank with confidence.", "The ground state's Fermi level lies about 0.3 eV below a gap of about 1.2 eV, with 1 hole between them for every 11 atoms. r²SCAN puts the filled 5f levels of neptunium too high and the empty ones too low, which can close a gap, and then makes its magnetic order unreliable.", "Spin–orbit coupling takes the ground state's density of states at the Fermi level from 0.33 to 0.47 per eV per atom."]}, "run_times": {"this_property": ["r²SCAN+rVV10 single point with electric field gradients, 2 runs (11 atoms, spin-polarised): 2.6 min (240 k-points) and 2.8 min (480 k-points) on 16 vCPUs (Intel Xeon).", "r²SCAN+rVV10 single point (11 atoms, 270 k-points, spin-polarised): 5.1 min on 16 vCPUs (Intel Xeon).", "Together these used 2.8 vCPU-hours."]}}